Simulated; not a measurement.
{"formula": "Sc3NiIr2Sn3", "space_group": "P-62m", "property": "plasma frequency and Fermi velocity", "method": {"name": "r²SCAN", "program": "The DFT code and BoltzTraP2 26.3.1", "known_error": "In our tests on 28 metals, its plasma frequencies missed the measured ones by 13% in the median and were mostly too high, most of all in the magnets Fe and FeSn, at 1.7 and 2.6 times the measured."}, "notes": ["BoltzTraP2 interpolated the bands from 720 irreducible k-points. The sums over the Fermi surface are at 300 K, without spin–orbit coupling. The plasma frequency is Drude's, unscreened. All electrons are taken to have one mean free path λ, which isn't calculated. Correlations that make electrons heavier are left out."], "structure": {"cell": {"a": 7.507, "c": 3.34}, "sites": [["Sc", "3f", 0.3962, 0, 0], ["Ni", "1a", 0, 0, 0], ["Ir", "2d", "1/3", "2/3", 0.5], ["Sn", "3g", 0.733, 0, 0.5]], "relaxed_in": "r²SCAN", "starting_structure": "a calculated one from the Open Quantum Materials Database"}, "values": {"plasma_frequency_eV": 2.55, "rms_fermi_velocity_1e5_m_per_s": 4.92, "resistivity_times_mean_free_path_1e-16_ohm_m2": 39.7, "lowest_plasma_frequency_eV": 1.83, "highest_plasma_frequency_eV": 3.59, "resistivity_times_mean_free_path_along_best_axis_1e-16_ohm_m2": 24.7, "resistivity_times_mean_free_path_along_worst_axis_1e-16_ohm_m2": 57.0}, "ground_state": {"method": "r²SCAN", "program": "dft", "energy_above_hull_meV_per_atom": 0, "magnetic_order": "none"}, "notes_on_the_results": {"notes": ["The plasma frequency is 1.83 eV in the ab plane and 3.59 along c, with a root mean square of 2.55. On their own k-mesh, these sums have 0.19 states per eV and atom at the Fermi level.", "The resistivity times λ is 57.0 × 10⁻¹⁶ Ω m² in the ab plane and 24.7 along c, with a harmonic mean of 39.7."]}, "run_times": {"this_property": ["r²SCAN single point with band energies, 2 runs (9 atoms, 324 k-points): 25 s (bands at 56 k-points) and 34 s (bands at 132 k-points) on 4 vCPUs (AMD EPYC).", "r²SCAN single point with band energies, 5 runs (9 atoms, 324 k-points): from 17 s (bands at 266 k-points) to 29 s (bands at 720 k-points) on 16 vCPUs (AMD EPYC), summing to 1.8 min.", "BoltzTraP2, band interpolation and Boltzmann transport, 4 runs (9 atoms, 5 bands): from 3 s (56 irreducible k-points) to 6 s (720 irreducible k-points) on 4 vCPUs (Intel Xeon), summing to 16 s.", "Together these used 34 vCPU-minutes."]}}